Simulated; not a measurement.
{"formula": "UH8C14O6", "space_group": "C2/m", "property": "lattice thermal conductivity", "of": {"temperature_K": 300}, "method": {"name": "harmonic phonons by finite displacements in r²SCAN+rVV10", "program": "Our DFT code for the forces and phonopy 4.13 for the interpolation, with our own scripts for the force constants and sums", "known_error": "In our tests of r²SCAN, 11 of 136 crystals with a measured structure had an imaginary mode, and in 7 crystals whose lowest mode was at 20i to 73i cm⁻¹, VASP's lay within 9 cm⁻¹ of it."}, "notes": ["Wavevectors q are in the reciprocal axes of the conventional cell.", "The vibrations are calculated without spin–orbit coupling, which can shift them with such heavy atoms.", "The remaining notes are on the crystal's structure and ground state.", "The gap in r²SCAN+rVV10 is typically 20 to 30% too narrow, by our tests.", "With spin–orbit coupling a gap in r²SCAN+rVV10 is usually too narrow, so it needn't be nearer the real one than the gap without."], "caution": "Some of these results are doubtful; see the notes after them.", "values": {"conductivity_W_per_m_K": null}, "structure": {"cell": {"a": 8.88, "b": 14.51, "c": 5.223, "beta": 106.78}, "sites": [["U", "2a", 0, 0, 0], ["H", "8j", 0.1308, 0.2664, 0.2139], ["H", "8j", 0.1335, 0.4342, 0.2147], ["C", "4h", 0, 0.1537, 0.5], ["C", "4h", 0, 0.255, 0.5], ["C", "4h", 0, 0.4491, 0.5], ["C", "8j", 0.0733, 0.3039, 0.3386], ["C", "8j", 0.0741, 0.3991, 0.3404], ["O", "4i", 0.202, 0, 0.0113], ["O", "8j", 0.0475, 0.1115, 0.3253]], "relaxed_in": "r²SCAN+rVV10", "starting_structure": "a measured one from the Crystallography Open Database"}, "ground_state": {"method": "r²SCAN+rVV10", "program": "our DFT code", "energy_above_hull_meV_per_atom": 191, "magnetic_order": "none"}, "notes_on_the_results": {"notes": ["No conductivity was calculated, since the Boltzmann equation needs every phonon to be real.", "There are imaginary modes at 2 of the 6 wavevectors that were calculated. The lowest calculated mode is 57i cm⁻¹ at q = (0, 0, 1/2). It has 67% of its kinetic energy on C, 18% on H and 14% on O. H moves furthest. So the crystal would distort at 0 K, unless zero-point motion prevents it. Heat can make such a structure stable, which harmonic phonons can't show."]}, "run_times": {"this_property": ["Our DFT code, r²SCAN+rVV10 single point, 212 runs: from 10 s (29 atoms, 96 k-points) to 47 s (58 atoms, 48 k-points) on 16 vCPUs (AMD EPYC), summing to 1.7 h.", "Our DFT code, r²SCAN DFPT permittivity and Born charges with their ground state (29 atoms, 45 k-points, 96-point k-mesh for the field's response in a reduced basis, 192-point k-mesh for the sum of the electric susceptibility): 2.3 min on 16 vCPUs (AMD EPYC).", "phonopy, phonon spectrum and thermal properties from given force constants (29 atoms): 11 s on 4 vCPUs (AMD EPYC).", "phonopy, phonon density of states from given force constants (29 atoms): 6 s on 4 vCPUs (AMD EPYC).", "Together these used 27 vCPU-hours."]}}